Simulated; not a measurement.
{"formula": "Li2CaOsO6", "space_group": "P2_1/c", "property": "refractive index and optical absorption", "method": {"name": "r²SCAN by independent particles, moved to HSE06's gap, without excitons, local fields, phonons or spin–orbit coupling", "program": "dft", "known_error": "In our tests on 54 crystals with direct gaps over 1.2 eV, it missed the refractive index measured below the gap by 3% on average, while Abbe numbers were about a quarter too high, and absorption near the edge was often only half the measured."}, "notes": ["If p, d or f levels of Os form a band edge, spin–orbit coupling mixes them, which can brighten a weak or forbidden transition, though not one that parity forbids.", "The onsets share the error of HSE06's gap. In our tests on 13 compounds of Ru, Rh or Os without moments, to which it gave under 2.3 eV, HSE06's gap was always wider than the measured one, by 0.35 eV on average.", "The remaining notes are on the crystal's structure and ground state.", "The gap in r²SCAN is typically 20 to 30% too narrow, by our tests."], "caution": "Some of these results are doubtful; see the notes after them.", "structure": {"cell": {"a": 5.275, "b": 5.415, "c": 9.309, "beta": 123.87}, "sites": [["Li", "4e", 0.2018, 0.0242, 0.7304], ["Ca", "2a", 0, 0, 0], ["Os", "2d", 0.5, 0, 0.5], ["O", "4e", 0.1631, 0.0999, 0.2829], ["O", "4e", 0.2422, 0.6369, 0.0514], ["O", "4e", 0.4788, 0.2061, 0.0906]], "relaxed_in": "r²SCAN", "starting_structure": "a calculated one from the Alexandria database"}, "values": {"refractive_index_at_long_wavelengths": 2.67, "electronic_permittivity": 7.11, "refractive_index_at_589_nm": 3.28, "refractive_index_at_589_nm_by_polarisation": {"at 61° from a": 3.12, "along b": 3.27, "at 27° from c": 3.43}, "birefringence_at_long_wavelengths": 0.158, "birefringence_at_589_nm": 0.308, "abbe_number": null, "onset_of_direct_absorption_at_1_per_μm_eV": 2.33, "onset_above_band_gap_eV": 0.31, "onset_of_direct_absorption_at_10_per_μm_eV": 2.44, "direct_absorption_at_589_nm_per_μm": 0, "efficiency_of_an_ideal_solar_cell_0.5_μm_thick_by_direct_absorption_percent": 13.8}, "ground_state": {"method": "r²SCAN", "program": "dft", "energy_above_hull_meV_per_atom": 44, "magnetic_order": "none"}, "notes_on_the_results": {"notes": ["Every transition is moved up by 0.80 eV, which makes the least direct gap 2.22 eV, as in HSE06. The band gap in HSE06 is 2.01 eV, and without phonons nothing is absorbed between the two.", "The transition across r²SCAN's least direct gap, at Γ, is forbidden or nearly so: its Kane energy 2|p|²/m is under 0.01 eV. The first transition at that point whose mean Kane energy is 1 eV or more lies 0.46 eV higher.", "The polarisations' onsets lie close together: their spread, from where one reaches 1 per μm to where all do, is 0.04 eV.", "Up to 9 eV, the mean ε₂, smoothed by 0.1 eV, has a peak of 16 at 3.0 eV.", "The mean index rises by 0.9038 from 656 to 486 nm, for an Abbe number of 2.5, which doesn't count, since the crystal absorbs at or near those wavelengths.", "Sunlight (AM1.5G) offers 14.3 mA/cm² above the band gap of 2.01 eV, of which a film 500 nm thick on a mirror, with no reflection at its front, absorbs 8.8 by direct transitions. With only the radiative loss of a perfect absorber with that gap, a film's efficiency would be 13.8%.", "Spin–orbit coupling, which is left out, narrows the least direct gap by 0.11 eV, and may move the onsets by as much."]}, "run_times": {"this_property": ["HSE06 single point with band energies (20 atoms, 64 k-points, bands at 3 k-points): 76 s on 16 vCPUs (Intel Xeon).", "r²SCAN single point with independent-particle optics (20 atoms, 72 k-points, 140 bands, k·p interpolation between the k-points): 4.9 min on 4 vCPUs (Intel Xeon).", "r²SCAN single point with independent-particle optics (20 atoms, 72 k-points, 1 k-point for the optics, 45 empty bands): 37 s on 4 vCPUs (Intel Xeon).", "Together these used 42 vCPU-minutes."]}}